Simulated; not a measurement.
{"formula": "CaLaPt10", "space_group": "Pmmm", "property": "Bader charges", "method": {"name": "r²SCAN, with Bader's analysis of the density", "program": "our DFT code", "known_error": "In our tests on over 100 crystals, our DFT code's and VASP's mean charges of an element differed by 0.01 e in the median, and by about 0.3 e at most, in perchlorates, where our DFT code's match a calculation with all the electrons."}, "notes": ["Sites are numbered by element in the order of the structure's list, and are given only where an element's atoms differ by 0.05 e or more.", "A Bader charge is not an oxidation state: in a salt it's usually smaller, and in an alloy it also counts how the atoms share the space.", "Our own script averages the atoms' charges, and gives any maximum of the density on a bond between two like atoms of a non-metal or metalloid to those atoms.", "Electrons between the atoms, as in an electride, count as an atom's unless the density has a maximum there.", "The values leave out spin–orbit coupling."], "values": {"mean_charges_e": {"Ca": 1.51, "La": 1.81, "Pt": -0.33}, "charges_of_unlike_sites_e": {"Pt1": -0.33, "Pt2": -0.28, "Pt3": -0.37, "Pt4": -0.37, "Pt5": -0.3}, "mean_basin_volumes_Å3": {"Ca": 13.3, "La": 19.8, "Pt": 18.8}}, "structure": {"cell": {"a": 4.397, "b": 5.389, "c": 9.321}, "sites": [["Ca", "1a", 0, 0, 0], ["La", "1g", 0, 0.5, 0.5], ["Pt", "1d", 0.5, 0, 0.5], ["Pt", "1f", 0.5, 0.5, 0], ["Pt", "2q", 0, 0, 0.3304], ["Pt", "2r", 0, 0.5, 0.1642], ["Pt", "4v", 0.5, 0.2506, 0.2495]], "relaxed_in": "r²SCAN", "starting_structure": "a calculated one from the Alexandria database"}, "ground_state": {"method": "r²SCAN", "program": "our DFT code", "energy_above_hull_meV_per_atom": 0, "magnetic_order": "none"}, "run_times": {"this_property": ["Our DFT code, r²SCAN single point with Bader charges (12 atoms, 392 k-points): 51 s on 4 vCPUs (AMD EPYC)."]}}